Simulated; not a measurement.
{"formula": "La2Pt2Al", "space_group": "C2/c", "property": "optical response and colour of a metal", "method": {"name": "r²SCAN", "program": "dft", "known_error": "In our tests on 21 metals, its reflectance near 633 nm missed the measured one by 4 percentage points in the median, but by 19 to 28 in copper, TiN and AuAl₂, and in an earlier test by 38 in VN."}, "notes": ["The spectrum is that of independent particles, without local fields or spin–orbit coupling. The free electrons' damping isn't calculated, but taken as 0.1 eV. The transitions between bands are smeared by 0.1 eV, and their lifetimes, which would smooth peaks and dips, are left out.", "A reflectance is a flat surface's at normal incidence, and the colour is that of its mirror reflection in daylight. They and ε are means over polarisations. The film is free-standing and has that mean ε, and the sunlight is AM1.5G. The sphere is far smaller than the wavelength, and a value for a range is a mean over photon energy.", "r²SCAN misplaces the f levels of La, so the transitions from or to them are unreliable.", "The lowest plasmon is taken as the first energy at which ε₁ rises through zero with an ε₂ under 2, or under 5 if that zero is sharp. The strongest peak of energy loss can lie far higher. Over 8 eV ε₁ often grazes zero, so the plasmon can be many eV wide, and another zero could have counted. Its energy hasn't been tested against measurement."], "values": {"unscreened_plasma_energy_of_free_electrons_eV": 2.62, "least_unscreened_plasma_energy_over_polarisations_eV": 2.39, "polarisation_of_plasmon_and_onset": "in the direction in which the crystal conducts best", "lowest_plasmon_eV": 12.35, "interband_onset_eV": null, "reflectance_percent": {"450 nm": 44, "550 nm": 55, "633 nm": 61, "650 nm": 62}, "permittivity_at_633_nm": {"ε1": -6.9, "ε2": 17}, "interband_ε2": {"0.5 eV": 82, "0.75 eV": 56, "1 eV": 45, "1.25 eV": 35, "1.5 eV": 27, "2 eV": 16, "3 eV": 9.2, "5 eV": 8.8}, "plasmonic_quality_−ε1/ε2_at_633_nm": 0.4, "colour_CIELAB": {"L*": 79, "a*": 0, "b*": 11, "C*": 11}, "sunlight_absorbed_by_an_opaque_piece_percent": 41, "daylight_through_a_10_nm_film_percent": 30, "width_of_hyperbolic_range_eV": 0.0, "absorption_of_a_small_sphere_in_water_um2_per_um3": {"400 to 700 nm": 21, "700 to 1350 nm": 4.6}, "mean_interband_ε2_from_800_to_2500_nm": 46}, "structure": {"cell": {"a": 9.986, "b": 5.83, "c": 8.175, "beta": 104.26}, "sites": [["La", "8f", 0.1498, 0.1386, 0.1504], ["Pt", "8f", 0.129, 0.3703, 0.5024], ["Al", "4e", 0, 0.6336, 0.25]], "relaxed_in": "r²SCAN", "starting_structure": "a calculated one from the Alexandria database"}, "ground_state": {"method": "r²SCAN", "program": "dft", "energy_above_hull_meV_per_atom": 55, "magnetic_order": "none"}, "notes_on_the_results": {"notes": ["The free electrons' plasma energy is 2.62 eV (3.0 at 5° from c, 2.5 along b and 2.4 nearly perpendicular to the bc plane). The plasmon is given for light polarised in the direction in which the crystal conducts best. That polarisation's ε₁ first rises through zero at 2.95 eV, but with an ε₂ of 7.3 that is too damped to count as a plasmon. The lowest zero that is sharp, or has little loss, is the plasmon at 12.35 eV.", "Up to 8 eV, the mean ε₂ of the transitions between bands has a local peak of 11 at 4.0 eV. For light polarised in the direction in which the crystal conducts best, the ε₂ of the transitions between bands is already over 1 at 0.3 eV, the lowest energy that is looked at, so no onset is given. A clear window, in which it stays under 1 just above the plasmon, is looked for only where the plasmon lies under 5 eV.", "At 633 nm, depending on the polarisation, the reflectance runs from 57 to 63%, a contrast of 6 points.", "The absorption of a small sphere of it in water has no strong, clear peak between 0.5 and 5 eV, but rises to 57 μm² per μm³ by 5 eV. The sphere's plasmon needs ε₁ near −3.5 and a small ε₂.", "From 2.80 eV to 4.55 eV, ε₁ is negative for one polarisation and positive for another, and that is the widest of several such stretches. But to count as hyperbolic it has to be larger in size than ε₂ in both, and no such range is 0.05 eV wide. Within that stretch it comes nearest at 3.24 eV, where ε is −2.9 + 10i at 12° from a and 3.2 + 6.8i at 27° from c."]}, "run_times": {"this_property": ["r²SCAN single point with independent-particle optics (10 atoms, 288 k-points, 144-point k-mesh for the optics, 195 bands, k·p interpolation between the k-points): 53 s on 16 vCPUs (AMD EPYC)."]}}